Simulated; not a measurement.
{"formula": "Bi4SiTe7", "space_group": "P-3m1", "property": "point defect", "of": {"defect": "Bi vacancy", "site": ["Bi", "2d", "1/3", "2/3", 0.1502]}, "method": {"name": "HSE06 supercell at one k-point, with the atoms held where r²SCAN+rVV10 left them after a search in PBEsol, and corrected for its size", "program": "VASP 6.6.1, with our DFT code for the band gap and the permittivities, and pydefect 0.10.1 for the correction"}, "notes": ["The remaining notes are on the crystal's structure and ground state.", "Without spin–orbit coupling, the gap in r²SCAN+rVV10 of a compound of Pb, Bi or Po can be far wider than the real one, as it is in PbTe and Bi₂Te₃.", "With spin–orbit coupling a gap in r²SCAN+rVV10 is usually too narrow, so it needn't be nearer the real one than the gap without."], "caution": "Some of these results are doubtful; see the notes after them.", "values": {"host_band_gap_eV": 0.92, "stable_charges": null, "transition_levels": [{"charges": "0/-1", "above_valence_band_eV": null, "below_conduction_band_eV": null}, {"charges": "-1/-2", "above_valence_band_eV": null, "below_conduction_band_eV": null}, {"charges": "-2/-3", "above_valence_band_eV": null, "below_conduction_band_eV": null}]}, "structure": {"cell": {"a": 4.336, "c": 24.426}, "sites": [["Bi", "2d", "1/3", "2/3", 0.1502], ["Bi", "2d", "1/3", "2/3", 0.4154], ["Si", "1a", 0, 0, 0], ["Te", "1b", 0, 0, 0.5], ["Te", "2c", 0, 0, 0.2217], ["Te", "2d", "1/3", "2/3", 0.6559], ["Te", "2d", "1/3", "2/3", 0.936]], "relaxed_in": "r²SCAN+rVV10", "starting_structure": "a calculated one from the Alexandria database"}, "ground_state": {"method": "r²SCAN+rVV10", "program": "our DFT code", "energy_above_hull_meV_per_atom": 76, "magnetic_order": "none"}, "notes_on_the_results": {"notes": ["By its imaginary polar vibration the perfect crystal would distort at 0 K, and these numbers are for the undistorted form.", "Charges from +3 to −3 were calculated, in a supercell of 84 atoms whose images lie 11.5 Å apart. There, at one mean-value k-point, away from Γ, VASP relaxed 15 defect structures with PBEsol, and then, with r²SCAN+rVV10, the best at each charge that the defect held. A relaxation stops, often at its first step in the second functional, once it is predicted to gain under 4 meV more in the first or 8 meV in the second, and that gain is counted. One that runs out of steps may have up to 50 meV left. The size correction (after Kumagai and Oba) uses a static permittivity taken as 29 to over 200 by axis. In our DFT code's perturbation theory with r²SCAN a polar vibration is imaginary, at 25i cm⁻¹, so the crystal has no static permittivity of its own, and that vibration is taken as real and very soft. Of two sites it is on the one that is lowest at a charge of +1, by 0.22 eV in PBEsol. Its other charges were started only there, and on another site its levels may differ.", "VASP then ran HSE06 on two of the defect's structures and on the perfect cell, with the atoms held. Those are the states that were stable in r²SCAN or might become so, and the hybrid hasn't tested any other charge. The valence-band top is the perfect cell's highest level, moved by r²SCAN's step from its k-point to the true top, and the gap of 0.9 eV is HSE06's by our DFT code. Spin–orbit coupling is left out, and may narrow that gap by up to about 1 eV.", "As the Fermi level rises through the gap, the defect's charge seems to go from 0 to −1, then −2, then −3. (0/−1) isn't settled: at a charge of 0, a further hole may well be held like the one before it, but this method can't show by how much. (−1/−2) isn't settled: at a charge of −1, a further hole may well be held like the one before it, but this method can't show by how much. (−2/−3) isn't settled: at a charge of −2, the search for a trapped hole found only one that is spread over many atoms, whose depth this method can't give. It isn't known whether the defect can turn positive.", "Counting from the valence-band top, the study from r²SCAN+rVV10's energies, in the same gap, has (0/−1) not settled; (−1/−2) not settled; (−2/−3) not settled. Not all of that study's levels are settled.", "At a charge of −3, its 6 nearest Te (at first 3.05 to 3.27 Å away) move about 0.05 Å inwards.", "In HSE06 some of the charge is in a band at a charge of −2, so that state is left out.", "These further numbers aren't settled. A state at a charge of −2 isn't counted, since some of the charge is in a band. If it is counted, then by HSE06's own states, at −2 and −3, (−2/−3) lies 0.13 eV inside the valence band. The energy of so spread a hole depends on the cell. At its one k-point, the perfect crystal's highest filled level lies 0.16 eV below the valence-band top, and the hole gains up to 0.05 eV by exchange with itself.", "The study in r²SCAN has these doubts, which the hybrid hasn't tested. Two or more of the vacancy's holes can bond the anions around it in many ways, and the search began from few of those. In our tests on cations' vacancies a wider one lowered some states by over 1 eV, and changed the stable charges of 25 of 38, mostly by adding a positive one low in the gap. So at the charges that hold that many holes the energy may be too high, and a stable charge or a level may be missing or wrong.", "The remaining notes are on the crystal's structure and ground state.", "Spin–orbit coupling takes the ground state's density of states at the Fermi level from 0.00 to 0.02 per eV per atom."], "on_the_method": {"known_error": "This sort of defect wasn't checked systematically, but donors' levels deeper than 0.1 eV were 0.3 eV from measured ones on average, and anion vacancies' 0.5 eV."}}, "run_times": {"this_property": ["Our DFT code, r²SCAN single point, 2 runs (12 atoms): 9 s (27 k-points) and 14 s (144 k-points) on 4 vCPUs (AMD EPYC).", "Our DFT code, r²SCAN single point with band energies (12 atoms, 98 k-points, bands at 39 k-points): 12 s on 16 vCPUs (AMD EPYC).", "Our DFT code, r²SCAN single point with band energies (12 atoms, 98 k-points, bands at 3 k-points): 13 s on 4 vCPUs (AMD EPYC).", "Our DFT code, HSE06 single point with band energies (12 atoms, 36 k-points, bands at 4 k-points): 2.1 min on 16 vCPUs (AMD EPYC).", "Our DFT code, r²SCAN single point with band energies (12 atoms, 98 k-points, bands at 4 k-points): 16 s on 4 vCPUs (AMD EPYC).", "Our DFT code, r²SCAN DFPT Γ-point phonons, permittivity and Born charges with their ground state (12 atoms, 144 k-points, 288-point k-mesh for the density and further k-points of its own for the field's response): 2.6 min on 16 vCPUs (AMD EPYC).", "Our DFT code, r²SCAN DFPT Γ-point phonons with their ground state (12 atoms, 441 k-points): 3.4 min on 16 vCPUs (AMD EPYC).", "pydefect, finite-size charge corrections, 23 runs: 2 to 7 s each on 4 vCPUs, summing to 79 s.", "Its runs, timed or not, include those on the perfect crystal, and the semilocal search for the defect's structures."]}}